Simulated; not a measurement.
{"material": "amorphous In₈₉Si₁₁ oxide", "nominal_atomic_percent": {"In": 34.83, "O": 60.86, "Si": 4.31}, "how_its_cells_were_made": "The learned potential PET-MAD-S 1.6 cooled 6 melts of about 98 atoms (starting temperature 3100 to 3700 K) at 68 to 240 K/ps, with its pressure corrected to DFT's, to 45% of their starting temperature, and then to 300 K in a few ps. VASP, in r²SCAN+rVV10 without spin, then relaxed each glass's atoms and volume at 0 K. Springs kept the hot anions from pairing. So fast a quench leaves more disorder than a real glass has, and the composition may really crystallise or unmix.", "cell": "Number 3 of 6. One cell's values scatter about the glass's.", "atoms_in_the_cell": {"In": 34, "O": 61, "Si": 5}, "structure": {"method": "A learned potential's quench, last relaxed in r²SCAN+rVV10 by our DFT code.", "cubic_cell_side_angstrom": 11.194, "positions_angstrom": {"In": [[0.96, 7.77, 0.24], [6.31, 10.55, 10.37], [6.03, 9.66, 4.15], [7.94, 0.15, 1.62], [2.48, 6.6, 8.6], [7.84, 7.25, 5.58], [0.76, 0.5, 0.4], [10.0, 2.58, 2.0], [4.08, 6.61, 5.6], [5.95, 4.06, 6.16], [6.04, 7.06, 8.83], [0.09, 6.86, 5.82], [4.03, 6.94, 0.65], [8.34, 5.12, 0.24], [9.41, 10.11, 6.62], [2.32, 4.1, 6.84], [0.13, 1.55, 6.75], [3.2, 9.82, 9.48], [9.5, 1.05, 9.52], [7.68, 1.18, 4.79], [2.28, 1.25, 3.2], [9.42, 6.8, 8.64], [0.18, 9.38, 8.72], [6.2, 3.03, 2.58], [1.98, 7.19, 3.16], [5.63, 9.78, 7.01], [6.37, 2.55, 9.0], [4.01, 1.23, 6.4], [10.0, 6.04, 2.74], [2.33, 9.72, 6.07], [2.75, 4.04, 1.69], [6.06, 6.28, 3.07], [2.22, 2.46, 9.48], [4.14, 1.4, 0.48]], "O": [[9.58, 6.78, 4.61], [9.17, 4.8, 9.5], [7.24, 4.8, 2.21], [2.19, 4.5, 8.89], [9.93, 2.62, 8.08], [0.64, 3.36, 5.73], [0.43, 1.24, 9.68], [9.54, 0.98, 0.44], [1.73, 3.31, 3.36], [2.84, 7.71, 10.32], [1.46, 8.28, 4.87], [2.14, 2.49, 0.43], [7.59, 3.74, 7.63], [2.24, 5.97, 1.24], [10.22, 3.75, 3.72], [4.5, 8.74, 5.5], [0.8, 5.58, 4.11], [4.16, 2.35, 2.39], [4.45, 9.81, 0.12], [2.05, 8.72, 8.02], [9.41, 0.86, 5.87], [8.07, 2.02, 2.63], [7.63, 6.8, 7.6], [4.75, 4.68, 1.2], [11.11, 7.41, 9.67], [1.88, 6.17, 6.63], [7.64, 9.49, 0.47], [10.24, 8.17, 7.11], [9.52, 10.32, 8.75], [3.93, 4.44, 5.63], [7.53, 9.3, 6.18], [2.17, 2.04, 7.39], [0.32, 1.12, 2.34], [7.75, 10.7, 3.54], [2.93, 8.52, 1.75], [8.62, 7.02, 1.37], [6.79, 3.94, 10.68], [6.2, 0.92, 0.59], [5.6, 9.16, 9.0], [3.98, 6.49, 3.46], [7.61, 7.15, 10.31], [10.06, 4.53, 1.19], [2.65, 0.44, 5.0], [5.84, 0.22, 5.64], [5.06, 2.64, 7.44], [1.09, 9.81, 10.66], [7.04, 7.93, 3.73], [4.94, 5.82, 10.16], [6.23, 5.88, 5.24], [3.43, 0.68, 9.88], [7.36, 0.79, 9.19], [4.4, 6.73, 7.66], [9.95, 5.22, 7.14], [5.98, 7.47, 1.18], [2.69, 11.17, 1.52], [4.76, 10.33, 2.72], [0.42, 10.67, 6.83], [6.41, 2.79, 4.62], [0.17, 7.54, 2.1], [4.53, 3.09, 10.22], [3.75, 10.64, 7.46]], "Si": [[0.52, 3.98, 4.24], [3.75, 9.9, 1.6], [7.47, 7.86, 0.6], [5.23, 4.4, 10.86], [9.18, 4.08, 8.01]]}}, "density": {"method": "The volume that VASP's r²SCAN+rVV10 gave after the learned potential's quench.", "known_error": "It was 4% from the measured density (root mean square) in 45 oxide glasses and dense films.", "g_per_cm3": 5.94}, "thermal_conductivity": {"method": "Calculated by the harmonic theory of Allen and Feldman, in r²SCAN+rVV10 without spin, by our plane-wave PAW DFT code. That relaxed the cell's atoms again at its volume, to 0.003 eV/Å, and found its force constants by perturbation theory, at 500 eV and Γ. They were interpolated to 4×4×4 wavevectors, with the long-ranged forces of the Born charges. A mode's diffusivity sums its couplings to the others by the heat flux, and we gave that sum's delta function a Gaussian's standard deviation of 1 meV, which is four spacings of the lower half of the modes. The modes have Bose–Einstein statistics, and the structure is frozen at every temperature. Anharmonicity, the long free paths of sound waves, any electrons' heat and a film's interfaces are left out.", "known_error": "It usually reads low, and it failed its check on films. For about 55 bulk oxide glasses at room temperature, it gave a median 0.8 of the measured value, and 0.65 to 1.1 for eight in ten. About a quarter of those were measured as diffusivities, which we multiplied by our own heat capacities. For 19 oxide and nitride films the median was 0.8 too, but that range was 0.5 to 1.6, and it predicted the changes between one laboratory's films no better than assuming none. In–Zn and In–Ga–Zn oxides read 0.45 to 0.75, and no oxide of Hf or Zr could be checked. Other temperatures are nearly unchecked, and the cold values can be much lower still, as Si₃N₄'s was at 100 K.", "at_300_k_w_per_m_k": 0.639, "along_x_y_and_z_at_300_k_w_per_m_k": [0.583, 0.661, 0.673], "by_temperature_w_per_m_k": {"100 K": 0.386, "150 K": 0.49, "200 K": 0.559, "250 K": 0.607, "300 K": 0.639, "400 K": 0.678, "500 K": 0.7, "600 K": 0.713}}, "dielectric_response": {"method": "Perturbation theory in r²SCAN+rVV10 by our DFT code, on a shifted 2×2×2 mesh, with the ions' part from the harmonic modes at Γ. One soft mode can dominate that part in a cell.", "known_error": "These weren't themselves checked against measurements. In 356 oxide cells both constants were a median 2% above those of a method in VASP, whose static constant erred by about 25% against measured oxides. That one was 1.6 to 1.8 times too high for five of nine films with much La or Zr, and only 0.4 to 0.6 of the four highest measured constants, those of Nb₂O₅, SrTa₂O₆, LaLuO₃ and a bismuth borate.", "electronic_dielectric_constant": 3.97, "static_dielectric_constant": 12.8, "mean_born_charges_e": {"In": 3.18, "O": -2.04, "Si": 3.24}}, "notes_on_the_results": {"remarks": ["1 of the 6 melts showed Bragg peaks at first, and ended amorphous only when cooled again, faster."]}, "run_times": ["r²SCAN+rVV10 relaxation, perturbation theory with a field and Allen–Feldman sums in our DFT code (100 atoms): 633 s on 16 vCPUs (AMD EPYC)."]}